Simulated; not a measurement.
{"formula": "CaAl2SiO6", "space_group": "Cc", "property": "vacancy", "of": {"defect": "Ca vacancy", "charge": 0}, "method": {"name": "r²SCAN supercell, relaxed in a fixed cell", "program": "dft", "known_error": "In 25 pure metals the vacancy's energy was 0.3 eV from the measured one on average and up to 1.1 eV off, and five vacancies other than O's in compounds with a gap were 0.2 to 1.1 eV too low; no alloy or metallic compound was checked, and of magnetic compounds only two oxides, whose O vacancies were 0.3 and 0.9 eV too high."}, "notes": ["It is in a supercell of 120 atoms that repeats every 10.1 Å.", "In the compound the chemical potential of Ca is at most its element's, and wherever it is lower, the vacancy costs less by as much.", "Only the neutral defect was calculated, though in a crystal with a gap a charged one may cost less.", "The remaining notes are on the crystal's structure and ground state.", "The gap in r²SCAN is typically 20 to 30% too narrow, by our tests."], "caution": "Some of these results are doubtful; see the notes after them.", "structure": {"cell": {"a": 9.631, "b": 8.631, "c": 5.268, "beta": 105.91}, "sites": [["Ca", "4a", 0, 0.1866, 0], ["Al", "4a", 0.0081, 0.4107, 0.5208], ["Al", "4a", 0.2972, 0.402, 0.9695], ["Si", "4a", 0.2223, 0.0963, 0.5418], ["O", "4a", 0.1065, 0.4266, 0.8833], ["O", "4a", 0.1402, 0.2576, 0.4626], ["O", "4a", 0.1626, 0.0111, 0.7714], ["O", "4a", 0.3737, 0.4742, 0.7329], ["O", "4a", 0.3719, 0.2226, 0.0802], ["O", "4a", 0.3973, 0.0898, 0.634]], "relaxed_in": "r²SCAN", "starting_structure": "a calculated one from the Materials Project"}, "values": {"formation_energy_with_its_atom_put_in_its_element_eV": 10.36, "the_same_with_no_atom_moved_eV": 11.19, "element_as": "fcc Ca (space group Fm-3m)", "change_of_net_moment_muB": 2.0}, "ground_state": {"method": "r²SCAN", "program": "dft", "energy_above_hull_meV_per_atom": 56, "magnetic_order": "none"}, "notes_on_the_results": {"notes": ["Relaxing moves the nearest atoms: 8 O by 0.03 to 0.21 Å outwards.", "The crystal's gap in r²SCAN is 5.61 eV, and the vacancy leaves 1.0 empty states in it, about 0.6 eV above the valence band, and 1.0 empty states about 0.1 eV above the valence band.", "Many real oxides, nitrides and halides trap a hole on one or two anions beside a cation's vacancy, and a functional without exact exchange tends to spread it. So such a vacancy's empty levels may lie much deeper in the gap, and nothing here shows that it is a shallow acceptor.", "A learned potential (PET-OMat) gave DFT its first guess, and found no other low minimum by pushing the atoms around this vacancy. Four further starting structures for DFT had a new bond between two of the vacancy's anions. Those gave no clearly lower form. Also relaxed: the same site from a starting structure with bonded anions, 1.23 eV higher (its largest move is O's 0.85 Å, its shortest new contact is O–O at 1.53 Å and its highest filled level lies about 0.3 eV above the valence band).", "The remaining notes are on the crystal's structure and ground state.", "Another structure of this formula, one from the Materials Project in space group C2, lies 36 meV per atom below the crystal."]}, "run_times": {"this_property": ["The learned potential PET-OMat, relaxations of a supercell with a vacancy (119 atoms, 1 defect position): 2.5 min on 16 vCPUs (Intel Xeon).", "r²SCAN relaxation in a fixed cell, 10 runs (4 k-points): from 29 s (120 atoms, 5 steps) to 1.9 min (119 atoms, spin-polarised, 7 steps) on 16 vCPUs (Intel Xeon), summing to 12 min.", "r²SCAN single point, 17 runs (119 atoms, spin-polarised): from 25 s (4 k-points) to 2.7 min (18 k-points) on 16 vCPUs (Intel Xeon), summing to 15 min.", "r²SCAN single point, 2 runs (20 atoms): 17 s (24 k-points) and 49 s (108 k-points) on 4 vCPUs (Intel Xeon).", "Together these used 8.1 vCPU-hours.", "Its runs, timed or not, include those on the perfect crystal, but not any shared ones behind its element's energy."]}}